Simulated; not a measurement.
{"formula": "Sc5Se2", "space_group": "C2/c", "property": "orbital make-up of the electronic states", "method": {"name": "r²SCAN, with Löwdin's projections of the states", "program": "our DFT code", "known_error": "In our tests on 61 crystals, our DFT code and VASP agreed within 0.05 eV on a centre and 1 point on a share nine times in ten, but another choice of orbitals often changes a share by 10 to 60% of itself, and typically moves a centre by 0.1 eV, or by 0.3 for an early metal's d and 0.7 for a metal's p."}, "notes": ["Our DFT code projects the states on free atoms' orbitals, made orthogonal by Löwdin's method, and our own script averages over energy, so counts and shares are approximate.", "A shell's centre is the mean energy of the middle 80% of its filled states, over all its element's atoms, and its marks are the means around their 10% and 90% points. Its count includes its share of the bonds, so a formally empty shell has one too.", "Energies are from the Fermi level, and states are counted down to −17 eV. A shell may have gaps between its marks, so its centre is a mean and needn't be a level. Weight in a distant band can pull a mark far out, and the centre too.", "Densities of states are of both spins, and are converged to about 5%, except beside narrow peaks and in dips. Those at the Fermi level are averaged over about 0.1 eV, so beside a steep edge they take in its tail.", "The rest of the states lies in shells that aren't named, such as most elements' outer s, or in no orbital, as between the atoms. Most metals' empty p shells aren't projected on, so their neighbours' counts and shares take in part of that weight.", "The d shell of Sc is wide enough to take in part of the neighbours' states, so its weight in the filled states and at the Fermi level can be too high.", "These states are calculated without spin–orbit coupling, which would split Se 4p."], "structure": {"cell": {"a": 15.252, "b": 6.277, "c": 6.493, "beta": 96.8}, "sites": [["Sc", "4e", 0, 0.1195, 0.25], ["Sc", "8f", 0.0987, 0.4414, 0.925], ["Sc", "8f", 0.2225, 0.1304, 0.2863], ["Se", "8f", 0.1127, 0.1702, 0.6013]], "relaxed_in": "r²SCAN", "starting_structure": "a calculated one from the Alexandria database"}, "values": {"filled_shells": {"Sc 3d": {"electrons_per_atom": 1.9, "centre_eV": -1.34, "lower_mark_eV": -5.8, "upper_mark_eV": -0.2}, "Se 4p": {"electrons_per_atom": 4.7, "centre_eV": -5.22, "lower_mark_eV": -6.2, "upper_mark_eV": -4.2}}, "states_at_the_fermi_level_per_eV_per_atom": 0.94, "mean_states_per_eV_per_atom_in_ranges_from_the_fermi_level": {"−1.5 to 0 eV": 0.88, "−0.3 to 0 eV": 0.97, "0 to 0.3 eV": 0.86, "0 to 1.5 eV": 0.99}, "shares_at_the_fermi_level_percent": {"Sc 3d": 87, "Se 4p": 2, "the rest": 11}, "states_at_the_fermi_level_per_eV_per_atom_of_its_element": {"Sc 3d": 1.14, "Se 4p": 0.067}}, "ground_state": {"method": "r²SCAN", "program": "our DFT code", "energy_above_hull_meV_per_atom": 78, "magnetic_order": "none"}, "notes_on_the_results": {"notes": ["Within 1.5 eV of the Fermi level the density of states, per eV and atom and averaged over about 0.1 eV, is highest (1.40) at −0.40 eV. Within 1.5 eV of the Fermi level it is lowest (0.41) at −1.35 eV."]}, "run_times": {"this_property": ["Our DFT code, r²SCAN single point with density of states (14 atoms, 6×6×6 k-mesh, 1,440-point k-mesh for the density of states): 65 s on 16 vCPUs (AMD EPYC)."]}}